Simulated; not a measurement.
{"formula": "IrV2S4", "space_group": "C2/m", "property": "band gap", "method": {"name": "HSE06, without phonons or spin–orbit coupling", "program": "dft", "known_error": "In our tests on 44 magnetic insulators of 3d metals, HSE06 missed the measured gap, mostly an edge of absorption, by 0.7 eV on average, and was usually too wide."}, "notes": ["Whether the gap is direct is judged in the zone of the magnetic cell, which is twice as large as the crystal's primitive cell and folds its bands.", "HSE06 can open a false gap in a magnetic chalcogenide, pnictide or intermetallic compound of V, Cr, Fe, Co or Ni that is really a metal, or make a real gap far too wide: in one of our tests three times the measured one.", "HSE06 with spin–orbit coupling isn't set up here for magnets.", "Spin–orbit coupling, which is left out, may change this gap.", "The remaining notes are on the crystal's structure and ground state.", "Without a U, r²SCAN can turn an insulating sulfide or selenide with moments into a metal, as r²SCAN did GaV₄S₈ in our tests, though most such metals had no gap in HSE06 either.", "r²SCAN can give a metal moments that are too large, or that the real one lacks, and can choose the wrong order."], "caution": "The crystal's structure or ground state is in some doubt; see the notes after the results.", "values": {"band_gap_eV": 0.52, "gap_type": "indirect", "least_direct_gap_eV": 0.97, "band_gap_with_spin_orbit_eV": null}, "structure": {"cell": {"a": 12.207, "b": 3.466, "c": 5.962, "beta": 115.46}, "sites": [["Ir", "2a", 0, 0, 0], ["V", "4i", 0.2682, 0, 0.3107], ["S", "4i", 0.1108, 0, 0.4391], ["S", "4i", 0.3679, 0, 0.0219]], "relaxed_in": "r²SCAN", "starting_structure": "a calculated one from the Alexandria database"}, "ground_state": {"method": "r²SCAN", "program": "dft", "energy_above_hull_meV_per_atom": 79, "band_gap_eV": 0.0, "band_gap_with_spin_orbit_eV": 0.0, "magnetic_order": "antiferromagnetic"}, "notes_on_the_results": {"notes": ["The structure was relaxed as a metal's, since r²SCAN leaves it no gap.", "The remaining notes are on the crystal's structure and ground state.", "In its magnetic order, a distortion shifts atoms by up to 0.02 Å, which is averaged out in the structure that is given."]}, "run_times": {"this_property": ["HSE06 single point with band energies, 3 runs (14 atoms, 72 k-points, spin-polarised): from 43 s to 96 s (both of those: bands at 8 k-points) on 16 vCPUs (AMD EPYC), summing to 3.3 min.", "PBEsol+U single point, 2 runs (14 atoms, 18 k-points, spin-polarised): 6 to 14 s each on 4 vCPUs (AMD EPYC).", "PBEsol+U search for the lowest filling of the orbitals (14 atoms, 18 k-points, spin-polarised, light settings): 90 s on 4 vCPUs (AMD EPYC).", "Together these used 60 vCPU-minutes."]}}